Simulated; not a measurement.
{"formula": "KBiS2", "space_group": "R-3m", "property": "lattice thermal conductivity", "of": {"temperature_K": 600}, "method": {"name": "the phonons' Boltzmann equation with three-phonon, four-phonon and isotope scattering, and wave-like tunnelling between branches, on forces from r²SCAN+rVV10", "program": "The DFT code, phono3py 4.13 and FourPhonon 1.3, with our own scripts for the force constants", "known_error": "In our tests near 300 K, some in PBEsol, crystals that were too anharmonic for this method or had imaginary modes came out at 0.3 to 4 times the measured value."}, "notes": ["Wavevectors q are in the reciprocal axes of the conventional cell.", "The vibrations are calculated without spin–orbit coupling, which can shift them with such heavy atoms.", "The remaining notes are on the crystal's structure and ground state.", "Without spin–orbit coupling, the gap in r²SCAN+rVV10 of a compound of Pb, Bi or Po can be far wider than the real one, as it is in PbTe and Bi₂Te₃.", "With spin–orbit coupling a gap in r²SCAN+rVV10 is usually too narrow, so it needn't be nearer the real one than the gap without."], "caution": "Some of these results are doubtful; see the notes after them.", "structure": {"cell": {"a": 4.105, "c": 22.032}, "sites": [["K", "3a", 0, 0, 0], ["Bi", "3b", 0, 0, 0.5], ["S", "6c", 0, 0, 0.2382]], "relaxed_in": "r²SCAN+rVV10", "starting_structure": "a measured one from the Crystallography Open Database"}, "values": {"conductivity_W_per_m_K": null}, "ground_state": {"method": "r²SCAN+rVV10", "program": "dft", "energy_above_hull_meV_per_atom": 0, "magnetic_order": "none"}, "notes_on_the_results": {"notes": ["The conductivity isn't settled, since in displacements as large as thermal motion's at 600 K the cubic forces are 30.8% of the harmonic ones, and we trust force constants of the lattice at rest only up to 30%. The fitted force constants give no imaginary phonon.", "Its phonons' widths are on average 13.9% of their frequencies, where we trust this perturbation theory only up to 8%. The solution itself came to 1.12 W/(m K), as a mean over directions. That and the figures below may be far off, and count as no values. In our tests, crystals that were too anharmonic mostly came out at 0.4 to 0.9 times their measured conductivities, but CuI at 4 times. The force constants were fitted to the forces in 108 randomly displaced supercells, with Born charges found by perturbation theory with r²SCAN.", "By direction, the solution came to 1.27 W/(m K) in the plane of a and b, and 0.82 along c.", "The heat capacity is 1.53 MJ/(m³ K). In displacements as large as classical thermal motion's, the cubic forces are 31% of the harmonic ones. The strongest bonds set that figure, which says little of a loosely held atom. Over all the modes, most of which carry little heat, the phonons' widths are on average 13.9% of their frequencies. Four-phonon collisions make 23% of the scattering of those that carry the heat.", "Half of the heat is carried by phonons below 55 cm⁻¹, and nine tenths below 140, in a spectrum that reaches 276. Half is carried by free paths of over 3.7 nm, in modes that hold 3.5% of the heat capacity. Half is carried by phonons that are faster than 1.9 km/s, and half by those that live longer than 2.1 ps. These medians follow whichever modes still carry the heat, so more scattering can raise them.", "By frequency, in steps of 20 cm⁻¹ from zero, the shares of the heat are 20, 19, 14, 13, 11, 7, 6, 4 and 2%, with 4% above 180. By branch, counted from the lowest at each wavevector, the first 6 carry 13, 30, 27, 11, 5 and 4%, and the other 6 together 10%.", "These are the 8 modes with the largest shares of the heat on this mesh of 3,969 wavevectors, each with its number of equivalent wavevectors, its frequency, speed and lifetime, and their joint share: branch 3 at q = (1/21, 0, 0), ×6, 19 cm⁻¹, 4.4 km/s, 19 ps, 4.2%; branch 2 at q = (1/21, 0, 0), ×6, 11 cm⁻¹, 2.6 km/s, 38 ps, 3.0%; branch 3 at q = (0, 0, 1/3), ×2, 19 cm⁻¹, 3.6 km/s, 44 ps, 2.9%; branch 2 at q = (1/21, 0, 1/3), ×6, 15 cm⁻¹, 2.4 km/s, 34 ps, 2.1%; branch 1 at q = (1/21, 0, 0), ×6, 11 cm⁻¹, 2.5 km/s, 23 ps, 1.7%; branch 1 at q = (1/21, 0, 1/3), ×6, 13 cm⁻¹, 1.8 km/s, 42 ps, 1.6%; branch 1 at q = (0, 1/21, 1/3), ×6, 16 cm⁻¹, 2.4 km/s, 24 ps, 1.6%; branch 3 at q = (0, 1/21, 1/3), ×6, 25 cm⁻¹, 3.5 km/s, 10 ps, 1.4%. The modes nearest Γ also stand for the longer waves that the mesh misses, so their shares, and those of the lowest frequencies, depend on the mesh. The four-phonon rates are sampled at random, so the lifetime and share of a mode that is scattered mostly that way can be far off.", "It would be 25% higher without four-phonon scattering, the same with one isotope of each element, and the same by relaxation times. Tunnelling between modes gives 26% of it, or 0.29 W/(m K), which is left out of the shares of the heat above. Our own correction for the longest sound waves, which phono3py's mesh samples poorly, gives 6% of the conductivity. In grains of 100 nm, whose walls scatter every phonon, it is 1.00 W/(m K), or 89% as much. Of the heat in those grains, tunnelling aside, half is carried below 64 cm⁻¹ and nine tenths below 145, and the lowest three branches carry 65%. With the bulk crystal's tunnelling, the conductivity within such a grain is 1.16 W/(m K) along a, 1.16 along b and 0.68 along c. Tunnelling isn't calculated again for the mean values without four-phonon scattering, with one isotope of each element and in grains, but is held at 0.29 W/(m K).", "By the fitted force constants, the lowest optical mode at Γ is 66 cm⁻¹, moving the atoms mostly perpendicular to c, with 43% of its kinetic energy on K, 32% on Bi and 25% on S; and the lowest mode of the waves that double the cell, at q = (0, 0, 3/2), is 29 cm⁻¹, moving the atoms mostly perpendicular to c, with 94% of its kinetic energy on Bi. Under 40 cm⁻¹ the fit can be off by tens of cm⁻¹, and can hide a weak instability.", "At 600 K its phonons are strongly damped. Heat then also shifts their frequencies, which is left out, and can change the value by a third or more.", "A separate calculation of its harmonic spectrum, by frozen waves, found no imaginary mode at its own wavevectors.", "The remaining notes are on the crystal's structure and ground state.", "Learned potentials relaxed some other structures of this formula and put them higher, and DFT didn't calculate them, so one may still be lower."]}, "run_times": {"this_property": ["Drawing of randomly displaced supercells: 1 s on 4 vCPUs (AMD EPYC).", "r²SCAN+rVV10 single point, 56 runs: from 7 s (20 atoms, 18 k-points) to 20 s (32 atoms, 24 k-points) on 16 vCPUs (AMD EPYC), summing to 10 min.", "r²SCAN+rVV10 single point, 56 runs: from 7 s (16 atoms, 2×2×2 k-mesh) to 23 s (24 atoms, 12 k-points) on 4 vCPUs (AMD EPYC), summing to 14 min.", "r²SCAN DFPT permittivity and Born charges with their ground state (4 atoms, 196 k-points, further k-points of its own for the field's response): 22 s on 4 vCPUs (AMD EPYC).", "phono3py and FourPhonon, phonon Boltzmann transport with three-phonon scattering and randomly sampled four-phonon processes, after a fit of force constants to given forces (4 atoms, 3,969 three-phonon q-points): 4.2 min on 16 vCPUs (AMD EPYC).", "Together these used 4.8 vCPU-hours."]}}